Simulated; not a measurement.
{"formula": "Cd4Te3Se", "space_group": "P-43m", "property": "barrier to an ion's migration", "of": {"ion": "Cd", "charge": 2, "mechanism": "interstitial", "path": "the easiest"}, "method": {"name": "r²SCAN+rVV10 in a supercell, on paths from nudged elastic bands in the learned potential PET-MAD", "program": "The DFT code, with UPET 0.3.1 and ASE 3.30 for the paths", "known_error": "For insulators' own interstitials we have compared only four barriers with measurements, and plain r²SCAN was 0.2 to 0.4 eV too low for F in three fluorites, and 0.06 for Ag in AgBr."}, "notes": ["The barrier is the least energy, above the lowest form of one isolated interstitial, at which the hops that were found join into an endless path. The energy to make the interstitial, its binding to other defects, and zero-point motion are left out.", "The supercell has 64 atoms and repeats every 12.8 Å, with the crystal's lattice held. The interstitial is made by adding Cd²⁺, against a uniform background charge, so no polaron goes with it.", "The potential's own values and the hops' lengths come from structures that the learned potential PET-MAD relaxed and DFT didn't. The potential was trained on r²SCAN, and has no notion of charge.", "The limiting hop is that of DFT's path, and needn't be the one that sets the potential's own barrier.", "Fixed settings of the search for hops, unless a run says otherwise: BFGS relaxes the defect's forms to 0.015 eV/Å or for 150 steps, whichever comes first. A band starts with 5 to 9 images between its ends, and has springs of 1 eV/Å² and the improved tangent. FIRE moves it to 0.3 eV/Å or for 25 steps, and then, with its top image climbing and looser limits for the others, to 0.04 eV/Å or for 80 steps. A band that passes a resting place is split there. A top image that hasn't settled is then moved on its own, by BFGS. A hop is given up if its ends relax to other places, if over 0.12 eV/Å is left on its top image, or if an atom jumps over 2.2 Å between images. In a larger cell BFGS relaxes each form and saddle to 0.01 eV/Å or for 110 steps, with a saddle kept from moving along its band. Any band still running 120 minutes into the search is stopped, and so is any relaxation at 180 minutes.", "Fixed settings of DFT's correction of a hop: it takes up to 10 quasi-Newton steps, which start from the potential's force constants and move no atom over 0.2 Å. They end once the next is predicted to change the energy by under 0.02 eV, or 0.06 after the last that is allowed, and that change is added. A saddle whose first forces reach 0.15 eV/Å (rms) is also tested by a step off it, if any step is left.", "The values leave out spin–orbit coupling.", "The remaining notes are on the crystal's structure and ground state.", "Without spin–orbit coupling, a narrow gap in r²SCAN+rVV10 of a compound of Sb, Te, Hg or Tl can be too wide as well as too narrow.", "With spin–orbit coupling a gap in r²SCAN+rVV10 is usually too narrow, so it needn't be nearer the real one than the gap without."], "caution": "Some of these results are doubtful; see the notes after them.", "values": {"barrier_eV": 0.5, "path_crosses_the_crystal": "in all three directions", "hops_calculated_in_DFT": [{"between": "form A and form B", "length_Å": 2.77, "direction": "along ⟨111⟩", "saddle_above_the_lowest_form_eV": 0.2}, {"between": "form A and form C", "length_Å": 2.76, "direction": "along ⟨111⟩", "saddle_above_the_lowest_form_eV": 0.5}, {"between": "form A and form D", "atoms_move_by_Å": [2.49, 1.05], "saddle_above_the_lowest_form_eV": 0.53}, {"between": "form A and form D", "atoms_move_by_Å": [3.23, 1.05], "saddle_above_the_lowest_form_eV": 0.53}, {"between": "form B and form D", "atoms_move_by_Å": [2.3, 1.88], "saddle_above_the_lowest_form_eV": 0.53}, {"between": "form C and form D", "length_Å": 1.05, "direction": "along ⟨221⟩", "saddle_above_the_lowest_form_eV": 0.53}, {"between": "form A and form D", "atoms_move_by_Å": [2.66, 2.3], "saddle_above_the_lowest_form_eV": 0.54}], "energy_above_the_lowest_form_eV": {"form B": 0.0, "form A": 0.0, "form C": 0.44, "form D": 0.53}, "neighbours_of_the_moving_ion": {"at_the_limiting_saddle": "1 Se at 2.68 Å and 2 Te at 2.84 Å", "nearest_other_atom_there": "Cd at 2.96 Å", "nearest_Se_there_had_they_not_moved": "2.71 Å"}, "by_the_learned_potential_alone": {"barrier_without_size_correction_eV": 0.47, "energies_along_the_limiting_hop_without_size_correction_eV": [0.0, 0.1, 0.33, 0.49, 0.55, 0.45, 0.41], "limiting_hop_bows_by_Å": 0.1}}, "structure": {"cell": {"a": 6.414}, "sites": [["Cd", "4e", 0.2409, 0.2409, 0.2409], ["Te", "3c", 0, 0.5, 0.5], ["Se", "1a", 0, 0, 0]], "relaxed_in": "r²SCAN+rVV10", "starting_structure": "an ordered model of a disordered alloy, made by putting other elements into a structure from the Materials Project or the Crystallography Open Database and relaxing it with the learned potential PET-OMat"}, "ground_state": {"method": "r²SCAN+rVV10", "program": "dft", "energy_above_hull_meV_per_atom": 11, "magnetic_order": "none"}, "notes_on_the_results": {"notes": ["As the potential relaxes it in this supercell, without DFT, the interstitial can rest in several forms. Form A is at (0.25, 0.25, 0.75), with 1 Se at 2.72 Å and 3 Te at 2.84 Å. Form B, which is 0.04 eV higher, is at (0.50, 0.50, 0.50), with 6 Te at 3.16 Å and 4 Cd at 3.14 Å. Form C, which is 0.41 eV higher, is at (0.00, 0.00, 0.50), with 2 Se at 3.11 to 3.20 Å, 4 Te at 3.20 Å and 4 Cd at 3.00 Å. Form D, which is 0.42 eV higher, is a pair of Cd atoms 3.08 Å apart, in place of one on a site of Cd.", "For the lowest interstitial, 1 of the other forms and 1 of the other saddles, DFT's energy is that of a structure which the potential relaxed and DFT didn't, since DFT's forces on it were already small.", "The barrier isn't corrected for the strain between the defect and its periodic copies, which is often worth 0.1 eV. The potential's correction, from a cell of 256 atoms (22.2 Å), wasn't applied, since not every form and saddle could be followed into that cell.", "On the potential's interstitial and saddle, r²SCAN+rVV10 found forces of 0.07 eV/Å (rms). Relaxing the saddle in r²SCAN+rVV10 moved atoms by up to 0.20 Å. That took 1 step for the saddle.", "In the supercell the potential has 0.51 eV for the saddle that limits its own easiest path, and on the same structures, with no atom moved, a second potential, PET-OMat, has 0.42 eV.", "The search follows a limited number of forms and hops, and can miss a lower path. Of 13 candidate hops, 9 were followed to a saddle."]}, "run_times": {"this_property": ["The learned potential PET-MAD, relaxations and nudged elastic bands for an interstitial's hops (65 atoms, at least 9 paths, minima and saddles relaxed again with 257 atoms): 8.2 min on 16 vCPUs (Intel Xeon).", "The learned potential PET-MAD, finite-difference Hessian to precondition DFT's steps, 11 runs (65 atoms): 44 to 67 s each on 4 vCPUs, summing to 10 min.", "r²SCAN+rVV10 single point, 22 runs (65 atoms, 1 k-point, charged cell): 13 to 29 s each on 16 vCPUs (AMD EPYC), summing to 7.7 min.", "Together these used 4.9 vCPU-hours."]}}